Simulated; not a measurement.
{"formula": "Mg3Pd4Au", "space_group": "Pmmm", "property": "relaxed structure and formation energy", "method": {"name": "r²SCAN", "program": "dft", "known_error": "On alloys and other crystals with few anions or none in our tests, it missed measured formation enthalpies by 0.05 eV per atom and volumes by 1.5% on average. Its competing phases and elements may have used any of our builds. Put on one zero, their energies agreed within 0.13 meV per atom in nine of ten, but about one magnetic run in fifty ended in another state."}, "notes": ["A learned potential took the relaxation's first steps, and DFT finished it. No distortion of lower symmetry was looked for, except any that an order of spins or orbitals brings, so the crystal may be unstable against one.", "The values with spin–orbit coupling rest on a further run, with no atom moved. All the others leave it out.", "The hull is built from a list of measured and predicted phases of these elements, in the same method. Most of those were relaxed by a learned potential and then loosely by DFT, which in a few left the potential's cell as it was.", "In our tests the cohesive energies of 22 transition metals missed by 0.4 eV per atom on average, and a compound carries its elements' errors in proportion.", "The states at the Fermi level are averaged over about 0.1 eV.", "A label such as Mg1 counts that element's sites, in the structure's order.", "The formation energy is relative to hcp Mg, fcc Pd (ferromagnetic in r²SCAN, unlike the real metal; the moments lower that metal by about 10 meV per Pd atom) and fcc Au.", "Our list of phases has no other structure of this formula, so none was compared."], "values": {"formation_energy_eV_per_atom": -0.639, "energy_above_hull_meV_per_atom": 2, "cohesive_energy_eV_per_atom": 3.76, "band_gap_eV": 0.0, "states_at_fermi_level_per_eV_per_atom": 0.21, "unenhanced_sommerfeld_coefficient_mJ_per_K2_per_mol_of_atoms": 0.5, "density_g_per_cm3": 9.15, "volume_Å3_per_atom": 15.78, "magnetic_order": "none", "formation_energy_with_spin_orbit_eV_per_atom": -0.638, "band_gap_with_spin_orbit_eV": 0.0, "states_at_fermi_level_with_spin_orbit_per_eV_per_atom": 0.22, "dimensions_of_bonding": 3, "is_polar": false, "nearest_neighbours_Å": {"Mg–Pd": 2.69, "Pd–Au": 2.76}, "neighbours": {"Mg1": "8 Pd (4 at 2.72 and 4 at 2.76 Å) and 4 Mg at 3.03 Å [cuboctahedron]", "Mg2": "8 Pd (2 at 2.69, 4 at 2.76 and 2 at 2.84 Å), 2 Au at 2.89 Å and 2 Mg at 3.03 Å [cuboctahedron]", "Pd1": "8 Mg (4 at 2.76 and 4 at 2.84 Å) and 4 Pd at 2.92 Å [cuboctahedron]", "Pd2": "4 Mg at 2.69 Å, 4 Au at 2.76 Å and 4 Pd at 3.00 Å [cuboctahedron]", "Pd3": "6 Mg (2 at 2.72 and 4 at 2.76 Å), 2 Au at 2.81 Å and 4 Pd (2 at 2.92 and 2 at 3.00 Å) [cuboctahedron]", "Au": "8 Pd (4 at 2.76 and 4 at 2.81 Å) and 4 Mg at 2.89 Å [cuboctahedron]"}, "shortest_distances_of_other_pairs_Å": {"Au–Au": 3.6}, "lowest_mixture_of_other_formulas": [{"formula": "Mg5Pd6Au", "space_group": "Immm", "share_of_atoms": 0.5, "formation_energy_eV_per_atom": -0.671, "structure_is_from": "Alexandria"}, {"formula": "Mg2Pd3Au", "space_group": "Cmmm", "share_of_atoms": 0.5, "formation_energy_eV_per_atom": -0.609, "structure_is_from": "Alexandria"}], "energy_above_that_mixture_meV_per_atom": 2}, "structure": {"cell": {"a": 3.601, "b": 4.181, "c": 8.385}, "sites": [["Mg", "1a", 0, 0, 0], ["Mg", "2r", 0, 0.5, 0.2615], ["Pd", "1f", 0.5, 0.5, 0], ["Pd", "1h", 0.5, 0.5, 0.5], ["Pd", "2s", 0.5, 0, 0.2434], ["Au", "1c", 0, 0, 0.5]], "relaxed_in": "r²SCAN", "before_relaxation": {"source": "a calculated one from the Alexandria database", "space_group": "Pmmm", "cell": {"a": 3.662, "b": 4.204, "c": 8.434}, "sites": [["Mg", "1a", 0, 0, 0], ["Mg", "2r", 0, 0.5, 0.2616], ["Pd", "1f", 0.5, 0.5, 0], ["Pd", "1h", 0.5, 0.5, 0.5], ["Pd", "2s", 0.5, 0, 0.2427], ["Au", "1c", 0, 0, 0.5]]}}, "notes_on_the_results": {"notes": ["The relaxed crystal is itself among the listed phases, one from Alexandria.", "No lower state came from starting with parallel spins."]}, "run_times": {"relaxation_and_ground_state": ["The learned potential PET-MAD, first guess at the structure, which DFT may not use (8 atoms): 11 s on 4 vCPUs (Intel Xeon).", "r²SCAN single point, 5 runs (8 atoms): from 8 s (64 k-points, spin-polarised) to 15 s (252 k-points, light settings) on 4 vCPUs, summing to 52 s.", "r²SCAN relaxation, 2 runs (8 atoms, 5 steps): 12 s (336 k-points) and 22 s (700 k-points) on 4 vCPUs.", "r²SCAN single point with band energies (8 atoms, 336 k-points, bands at 293 k-points): 17 s on 4 vCPUs (Intel Xeon 6975P-C).", "r²SCAN single point with density of states (8 atoms, 160 k-points, 1,280-point k-mesh for the density of states): 33 s on 4 vCPUs (Intel Xeon Platinum 8488C).", "r²SCAN+SOC single point with density of states (8 atoms, 160 k-points, 1,280-point k-mesh for the density of states): 3 s on one H100 GPU.", "Together these used 9.8 vCPU-minutes and 3 s of an H100."]}}